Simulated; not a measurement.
{"formula": "Ge", "crystal": "Ge", "space_group": "Fd-3m", "property": "how much a point defect lowers the lattice thermal conductivity", "of": {"defect": "O between the atoms", "charge": 0, "unpaired_electrons": 0, "masses_amu": {"O": 16.0}, "1e20_per_cm3_as_percent_of_the_atoms": 0.23}, "method": {"programs": "VASP 6.6.1, with our own scripts for the relaxations and force constants", "steps": ["The defect's spin and starting structure were taken from a separate search of ours in VASP, among several structures. By that search's energies in r²SCAN, set against HSE06's band edges, this is its stable charge for Fermi levels from 0 to 0.76 eV above the valence-band top, in a gap of 0.76 eV.", "The aim was to relax it in r²SCAN in supercells of 64 and 216 sites, and in HSE06 and PBEsol in 64, and to take its force constants from moving the nearby atoms by ±0.02 Å, for its scattering of phonons. The runs have a cutoff of 420 eV and one k-point, away from Γ, but for r²SCAN's relaxation in the small supercell, which has 4 symmetric ones."], "sites_in_the_supercells": {"small": 64, "large": 216}}, "no_result": "Its force constants in r²SCAN, in the small supercell, leave one distortion unstable, but relaxing along that gained under 1 meV. So either its well is too flat for these force constants to resolve, or the single k-point has softened it, and no harmonic scattering rates can be given.", "structure": {"host": {"cell_in_Å": {"r²SCAN": {"a": 5.68}, "HSE06": {"a": 5.675}, "PBEsol": {"a": 5.701}}, "sites_in_r²SCAN": [["Ge", "8a", 0.125, 0.125, 0.125]], "origin_choice": 2, "starting_structure": "a measured one from the Crystallography Open Database"}}, "run_times": ["r²SCAN relaxation in VASP, 2 runs (65 atoms): 354 to 547 s each on 32 vCPUs (AMD EPYC).", "r²SCAN relaxation in VASP, 2 runs (65 atoms): 69 to 89 s each on 16 vCPUs (AMD EPYC).", "r²SCAN force constants in VASP, 2 runs (65 atoms): 1,653 to 2,756 s each on 16 vCPUs (AMD EPYC).", "the change in the force constants, and the supercell's stability: 2 s on 4 vCPUs (Intel Xeon)."]}